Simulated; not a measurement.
{"formula": "SrPdGa3", "space_group": "Cmcm", "property": "Seebeck coefficient against doping and temperature", "of": {"carriers": "holes"}, "method": {"name": "Boltzmann equation at a constant relaxation time, on r²SCAN's bands with spin–orbit coupling", "program": "The DFT code and BoltzTraP2 26.3.1", "known_error": "In our tests on six undoped semimetals at 300 K, it had the wrong sign in four, and missed the measured coefficients by 9 to 177 μV/K. In later tests with the DFT code on ScAs and WSi₂, whose bands overlap by over 1 eV, it had the right signs, and missed their small coefficients by up to 7 μV/K. Our only test on a doped crystal whose bands overlap by over 0.1 eV in r²SCAN was Cu₃SbSe₄, which is really a semiconductor, and there it missed measured coefficients by up to 340 μV/K."}, "notes": ["Each mass is that of one parabolic band with as many holes and the same conductivity or Seebeck coefficient. Those are of the holes alone, and count the undoped crystal's own among them.", "The values without an axis are for grains of all orientations side by side.", "While one sign of carrier conducts, the coefficient depends on how the relaxation time changes with energy, and not on its length. The second set of values has scattering in proportion to the density of states, which in doped crystals missed measurements by more, nearly always falling short, and sometimes had the wrong sign. Among undoped semimetals it had the measured sign in CoSi, NbP, NbAs, TaAs and ScAs, but on r²SCAN's bands not in Fe₂VAl.", "Doping only moves the Fermi level in the static crystal's bands, which is crude at 10²¹ per cm³. Phonon drag and polarons are left out, and whether the crystal can be so doped or so heated isn't calculated."], "caution": "Some of these results are doubtful; see the notes after them.", "structure": {"cell": {"a": 6.431, "b": 10.451, "c": 5.991}, "sites": [["Sr", "4c", 0, 0.2351, 0.25], ["Pd", "4c", 0, 0.9011, 0.25], ["Ga", "4c", 0, 0.6599, 0.25], ["Ga", "8e", 0.2804, 0, 0]], "relaxed_in": "r²SCAN", "starting_structure": "a calculated one from the Materials Project"}, "values": {"seebeck_coefficient_microvolt_per_K": null}, "ground_state": {"method": "r²SCAN", "program": "dft", "energy_above_hull_meV_per_atom": 0, "magnetic_order": "none"}, "notes_on_the_results": {"notes": ["The interpolation misses further points by about 23 meV, which is more than our check allows. So the figures are only a guide, and aren't counted as this crystal's values.", "The undoped crystal's own electrons and holes change the coefficient by 10 μV/K or more up to 10²¹ per cm³ at 300 K, up to 10²¹ at 600 K and up to 10²¹ at 900 K, and the second set's often at heavier doping and lower temperature too. Those values, of which some even have their sign reversed, hang on the overlap, and on giving electrons and holes the same relaxation time.", "The bands have an overlap of 1.91 eV, against an overlap of 1.93 eV without spin–orbit coupling. A narrow gap or an overlap can change much with the method, and these results with it.", "Within 0.3 eV of their top, the valence bands have maxima at the zone-boundary point k = (0.5, 0.5, 0.5) (2 valleys). Here k is in the reciprocal axes of the conventional cell. Valleys with a barrier of under 15 meV between them count as one.", "BoltzTraP2 interpolated the bands from 789 k-points that symmetry leaves distinct, and misses further points in and around the overlap by about 23 meV.", "If the real crystal has a gap, even HSE06 may leave it too narrow or closed, since the structure was relaxed without one, which can move the bonds that set it.", "The undoped values hang on the overlap, and the coefficient above all on the assumption that electrons and holes have the same relaxation time.", "No doping that was calculated gives the coefficient the carriers' own sign, so they have no power factor."]}, "run_times": {"this_property": ["r²SCAN+SOC single point with band energies, 4 runs (10 atoms, 256 k-points): from 29 s (bands at 45 k-points) to 92 s (bands at 263 k-points) on 16 vCPUs (AMD EPYC), summing to 4.5 min.", "BoltzTraP2, band interpolation and Boltzmann transport (10 atoms, 10 bands, 789 irreducible k-points): 20 s on 4 vCPUs (Intel Xeon).", "BoltzTraP2, band interpolation and search for valleys (10 atoms, 10 bands, 789 irreducible k-points): 15 s on 4 vCPUs (Intel Xeon).", "Together these used 75 vCPU-minutes."]}}